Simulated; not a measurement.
{"formula": "EuFe4Al8", "space_group": "I4/mmm", "property": "electric field gradients and quadrupole couplings", "method": {"name": "r²SCAN", "program": "dft", "known_error": "In our tests on 74 crystals, none a known magnet or with a U, 83 quadrupole couplings lay typically 10% from the measured ones, but small ones can be far off, and in four salts with nearly degenerate d orbitals Fe's Mössbauer splittings were mostly 1.6 to 3 times too large."}, "notes": ["The gradients are for atoms at rest. Vzz is the tensor's principal value of largest size. A coupling is the size of eQVzz/h, for the isotope's tabulated quadrupole moment Q (Stone, IAEA, INDC(NDS)-0833, 2021). A site's number counts its element's sites in the structure's order.", "Spin–orbit coupling is left out, which can move the gradients at and beside Eu. In our tests it moved some heavy elements' by next to nothing, and Bi's in Bi₂Se₃ by over half.", "We haven't compared a gradient at Eu with measurement, so the known error doesn't cover it.", "The gradients are those of the magnetic state, whose order, uneven filling of the orbitals or slight distortion can give a site a gradient or an asymmetry that the structure's symmetry forbids. Where it makes a site's atoms differ, the largest is given. An NQR line leaves out the hyperfine field of that order, which would split it.", "The remaining notes are on the crystal's structure and ground state.", "r²SCAN puts Eu's filled 4f levels too high, which narrows the gap of a compound of divalent Eu or closes it, and its volume can be 5% too small. It also binds trivalent Eu too weakly, by about 0.6 eV for each Eu atom beyond its usual error, in our test against measurement.", "r²SCAN can give a metal moments that are too large, or that the real one lacks, and can choose the wrong order."], "caution": "Some of these results are doubtful; see the notes after them.", "values": {"sites": {"Eu": {"Vzz_1e21_V_per_m2": 10.6, "asymmetry": 0.0, "isotope": "151Eu", "quadrupole_coupling_size_MHz": 232, "highest_NQR_line_MHz": 69.7}, "Fe": {"Vzz_1e21_V_per_m2": -2.65, "asymmetry": 0.45}, "Al1": {"Vzz_1e21_V_per_m2": -2.11, "asymmetry": 0.56, "Vzz_axis": "at right angles to c", "isotope": "27Al", "quadrupole_coupling_size_MHz": 7.48, "highest_NQR_line_MHz": 2.13}, "Al2": {"Vzz_1e21_V_per_m2": 2.87, "asymmetry": 0.8, "Vzz_axis": "at right angles to c", "isotope": "27Al", "quadrupole_coupling_size_MHz": 10.2, "highest_NQR_line_MHz": 2.78}}}, "structure": {"cell": {"a": 8.8, "c": 5.015}, "sites": [["Eu", "2a", 0, 0, 0], ["Fe", "8f", 0.25, 0.25, 0.25], ["Al", "8i", 0.3421, 0, 0], ["Al", "8j", 0.2747, 0.5, 0]], "relaxed_in": "r²SCAN", "starting_structure": "a calculated one from the Materials Project"}, "ground_state": {"method": "r²SCAN", "program": "dft", "energy_above_hull_meV_per_atom": 0, "magnetic_order": "ferrimagnetic"}, "notes_on_the_results": {"notes": ["By Löwdin's projections, Al1's p orbital along the axis of Vzz holds 0.86 electrons, and the two across it 0.71 each on average; Al2's p orbital along the axis of Vzz holds 0.66 electrons, and the two across it 0.83 each on average. These counts move charge from anions to cations, so they compare only between sites with like neighbours, and to about 0.03 electron. In our tests an imbalance of under 0.2 electron followed the gradient poorly.", "At Eu and Fe, a coarser mesh of k-points may change the gradient by up to a quarter, or by 0.04 × 10²¹ V/m² where it is small."]}, "run_times": {"this_property": ["r²SCAN single point with electric field gradients, 2 runs (13 atoms, spin-polarised): 30 s (500 k-points) and 45 s (1,215 k-points) on 16 vCPUs (AMD EPYC).", "r²SCAN single point (13 atoms, 500 k-points, spin-polarised): 34 s on 16 vCPUs (AMD EPYC).", "Together these used 29 vCPU-minutes."]}}